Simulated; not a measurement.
{"material": "amorphous SiO₂/largely crystalline HfO₂ with an oxide layer of 50% La and 50% Ta", "family": "dipole layers between amorphous silica and largely crystalline hafnia", "design": {"dopant": "La", "codopant": "Ta", "share": 50}, "added_cations_1e14_per_cm2": {"La": 3.63, "Ta": 3.63}, "method": "Learned potentials made this structure. NEP89 quenched the two films, and PET-MAD relaxed them, and then, with every mass set to 25 u, melted the middle of the stack at 5000 K, held it at 3200 K for 4.5 ps, cooled it to 1400 K in 9 ps and then to 100 K, and relaxed it. r²SCAN at 500 eV (PAW, Γ point, dipole correction) then relaxed it for up to 12 steps, towards 0.12 eV/Å. Atoms tagged 0 stayed where the potentials put them, and those tagged 2 moved as one body. The undoped stacks' and crystalline oxides' values were calculated beforehand in the DFT code, with the same PAW files. A threshold shift is the vacuum step of a blank, which is the same stack with a layer of HfO₂, less this stack's.", "check_against_measurements": "This method missed its check: for six elements, differences between mean shifts were 0.32 V off, where 0.25 was allowed and predicting no change gives 0.44. That supports a large change's direction, and not its size. The other quantities are unchecked.", "limits": "There is no silicon channel, gate metal or fixed charge, and the layer was put at the interface by hand. The potentials have no explicit long-range electrostatics. PET-MAD's energies favour large dipoles more than r²SCAN's do, so it probably exaggerates differences between layers. The slab's free faces can set its gap. The melt's height is fixed by an assumed volume for each oxide, which the added thickness mostly repeats.", "note": "This is one small glass. Its step scatters from glass to glass by 0.6 to 1.2 V, depending on the layer, so only the mean of many is a prediction. A state's shares are as the DFT code divides it among the atoms, and another division would give other shares.", "zero_of_the_shifts": "The blank only adds HfO₂ to HfO₂, which should shift nothing, yet its vacuum step lies 0.26 ± 0.05 V from that of the stack with no layer, for an unknown cause. So the zero of these shifts is unsure by about that much, and those from the blank were mostly more negative than the measured ones.", "threshold_shift_of_all_cells_V": {"mean": -0.384, "standard_error": 0.066, "cells": 128, "mean_from_the_stack_with_no_layer": -0.119}, "r2SCAN": {"vacuum_step_hafnia_less_silica_eV": -1.504, "slab_gap_eV": 4.024, "highest_filled_state_shares": {"O": 0.94, "Si": 0.02, "Hf": 0.0, "La": 0.03, "Ta": 0.0}, "lowest_empty_state_shares": {"O": 0.39, "Si": 0.0, "Hf": 0.5, "La": 0.0, "Ta": 0.11}, "threshold_shift_V": 0.538, "largest_force_left_eV_per_angstrom": 0.721, "dopants": {"La": {"effective_coordination_number": 4.97, "oxygen_bond_angstrom": 2.432, "share_of_its_oxygens_on_Si": 0.42, "share_of_its_oxygens_on_Hf": 0.47}, "Ta": {"effective_coordination_number": 5.09, "oxygen_bond_angstrom": 1.952, "share_of_its_oxygens_on_Si": 0.17, "share_of_its_oxygens_on_Hf": 0.74}}, "Si_O_Si_bridges": 41, "oxygens_on_one_Si": 14, "O_O_bonds": 0}, "HSE06_on_that_structure": {"vacuum_step_hafnia_less_silica_eV": -1.668, "slab_gap_eV": 5.062}, "structure_from_the_learned_potentials": {"cell_angstrom": [10.5, 10.5, 30.0], "elements": "O Si Si Si O O O Si O O O O O O O Si O O Si Si O O Si O O Si O O Si O Si O Si O Si O O O Si O O O O O Si Si O O O Si O O O O Si O O Si O O O O O Si O Si O Si Si Si O O O O Hf O O O Hf Hf O Hf O Hf Hf O O Hf O O O O Hf O O O O Hf Hf O O O Hf O O Hf O O O O Hf O Hf Hf O O Hf Hf Hf O O O O O O O O O Hf O O Hf Hf Hf Hf O O O O Hf O O O O La Ta O O O O O O Ta Ta O La O Ta O O La O O O La O O O", "tags": "000101011001010100111011011100010111100000010000100101010111101011000101121212111112222212121112122222221121222112121211212212111121221211222111111111111111111111111111", "positions_angstrom": [[7.743, 0.365, 5.779], [9.655, 6.299, 8.397], [7.18, 1.645, 6.654], [9.0, 6.183, 11.481], [1.966, 5.513, 5.981], [2.894, 4.076, 9.953], [10.245, 7.582, 7.612], [2.775, 9.736, 10.46], [2.378, 0.778, 10.84], [6.762, 8.245, 5.584], [7.498, 1.3, 8.232], [10.297, 0.502, 11.152], [8.402, 5.485, 7.747], [5.106, 0.902, 18.348], [0.429, 5.288, 8.319], [10.263, 0.737, 12.778], [3.124, 0.401, 7.005], [3.268, 7.054, 7.743], [1.998, 9.216, 13.175], [5.314, 2.786, 12.677], [9.49, 4.654, 11.72], [9.973, 4.476, 6.027], [3.921, 4.895, 10.918], [3.507, 9.355, 13.75], [5.882, 6.712, 7.572], [10.287, 7.347, 14.119], [5.943, 9.269, 12.584], [6.972, 10.206, 10.379], [1.796, 0.036, 7.875], [5.55, 1.588, 6.454], [4.544, 6.226, 8.33], [2.085, 8.797, 11.592], [3.195, 3.532, 8.422], [9.366, 6.656, 9.949], [0.149, 3.598, 12.098], [10.165, 2.334, 13.034], [9.7, 7.16, 12.611], [1.057, 1.199, 8.77], [6.973, 10.341, 8.781], [4.412, 6.795, 5.445], [4.245, 4.676, 7.947], [9.366, 8.758, 5.593], [4.045, 2.17, 8.53], [3.564, 5.67, 12.289], [7.913, 9.271, 6.173], [8.308, 4.665, 6.35], [7.144, 5.593, 5.546], [2.264, 9.379, 8.92], [4.192, 2.851, 13.884], [2.872, 6.86, 6.165], [5.365, 10.351, 8.423], [4.608, 6.135, 9.977], [7.734, 9.245, 7.822], [4.371, 9.643, 10.653], [6.051, 6.814, 5.96], [0.623, 2.91, 10.69], [7.751, 3.126, 6.324], [5.667, 10.304, 11.377], [9.035, 0.047, 13.534], [3.426, 9.417, 18.703], [1.146, 0.084, 13.366], [1.903, 3.441, 7.41], [7.423, 6.281, 11.699], [0.908, 4.65, 6.886], [1.251, 8.044, 14.002], [3.982, 10.5, 17.554], [0.64, 10.018, 6.904], [0.274, 8.526, 6.413], [4.538, 0.976, 7.572], [0.933, 1.38, 10.358], [1.712, 7.989, 5.775], [5.405, 1.277, 11.985], [8.793, 7.529, 20.574], [2.134, 5.779, 22.734], [9.874, 2.461, 20.366], [10.108, 2.284, 22.527], [6.073, 0.402, 20.887], [2.135, 9.28, 22.737], [4.872, 2.078, 20.366], [4.615, 5.927, 20.575], [2.961, 5.408, 19.722], [10.007, 5.8, 20.321], [0.692, 2.157, 18.742], [3.601, 9.278, 24.134], [6.265, 0.535, 23.032], [7.381, 2.286, 22.735], [4.853, 5.784, 22.55], [6.265, 7.533, 23.033], [6.661, 3.147, 13.501], [4.896, 0.532, 24.507], [2.655, 0.883, 17.395], [7.711, 4.035, 24.551], [9.878, 9.296, 20.322], [5.672, 4.024, 20.821], [3.142, 2.637, 19.528], [7.378, 9.285, 22.737], [4.567, 9.89, 16.219], [3.601, 2.278, 24.134], [8.858, 2.284, 24.115], [10.15, 7.534, 24.482], [7.71, 0.536, 24.55], [10.106, 5.783, 22.527], [3.6, 5.778, 24.132], [4.853, 9.284, 22.551], [0.807, 7.433, 20.832], [2.009, 0.62, 19.328], [2.453, 7.528, 24.551], [8.723, 0.667, 20.109], [2.453, 4.029, 24.55], [4.896, 7.53, 24.508], [1.021, 0.529, 23.015], [8.502, 9.184, 18.699], [2.151, 7.451, 19.116], [1.021, 4.028, 23.012], [3.675, 4.379, 17.235], [2.452, 0.528, 24.555], [7.284, 7.526, 19.139], [8.858, 5.782, 24.115], [7.246, 4.168, 19.188], [0.933, 9.263, 19.035], [10.151, 4.03, 24.483], [6.696, 7.069, 17.121], [10.148, 0.533, 24.483], [4.896, 4.032, 24.508], [6.034, 7.564, 20.896], [4.854, 2.285, 22.551], [3.494, 0.468, 20.736], [7.666, 0.72, 17.125], [4.686, 9.324, 20.454], [3.486, 7.689, 20.625], [2.136, 2.277, 22.736], [8.636, 10.16, 15.383], [1.02, 7.53, 23.012], [8.857, 9.283, 24.115], [2.122, 4.032, 18.484], [7.38, 5.784, 22.736], [0.796, 5.916, 18.639], [6.713, 2.258, 19.324], [7.711, 7.533, 24.549], [6.265, 4.034, 23.033], [10.106, 9.283, 22.527], [0.702, 4.038, 20.745], [0.634, 0.616, 20.889], [6.551, 4.392, 17.126], [2.632, 4.568, 14.549], [5.309, 9.553, 14.474], [6.068, 7.98, 14.763], [5.075, 3.838, 11.434], [3.654, 6.999, 17.673], [4.811, 5.714, 15.153], [9.248, 8.239, 15.112], [8.618, 4.138, 20.71], [10.036, 2.544, 16.898], [5.036, 5.902, 16.99], [6.076, 9.195, 18.937], [6.296, 2.607, 15.612], [6.723, 0.288, 14.813], [7.19, 0.328, 18.873], [10.433, 5.976, 14.944], [1.023, 3.664, 16.634], [5.634, 6.692, 12.778], [8.77, 3.382, 15.836], [5.882, 5.814, 19.065], [1.344, 4.285, 12.872], [8.591, 5.806, 16.3], [10.097, 0.828, 16.115], [8.986, 3.092, 18.451], [8.541, 5.835, 18.703]]}, "structure_after_r2SCAN": {"cell_angstrom": [10.5, 10.5, 30.0], "elements": "O Si Si Si O O O Si O O O O O O O Si O O Si Si O O Si O O Si O O Si O Si O Si O Si O O O Si O O O O O Si Si O O O Si O O O O Si O O Si O O O O O Si O Si O Si Si Si O O O O Hf O O O Hf Hf O Hf O Hf Hf O O Hf O O O O Hf O O O O Hf Hf O O O Hf O O Hf O O O O Hf O Hf Hf O O Hf Hf Hf O O O O O O O O O Hf O O Hf Hf Hf Hf O O O O Hf O O O O La Ta O O O O O O Ta Ta O La O Ta O O La O O O La O O O", "tags": "000101011001010100111011011100010111100000010000100101010111101011000101121212111112222212121112122222221121222112121211212212111121221211222111111111111111111111111111", "positions_angstrom": [[7.743, 0.365, 5.779], [9.655, 6.299, 8.397], [7.18, 1.645, 6.654], [9.122, 6.231, 11.504], [1.966, 5.513, 5.981], [2.829, 4.064, 9.925], [10.245, 7.582, 7.612], [2.785, 9.713, 10.442], [2.438, 0.771, 10.795], [6.762, 8.245, 5.584], [7.498, 1.3, 8.232], [10.279, 0.372, 10.982], [8.402, 5.485, 7.747], [5.066, 0.964, 18.219], [0.429, 5.288, 8.319], [10.051, 0.648, 12.585], [3.124, 0.401, 7.005], [3.268, 7.054, 7.743], [1.924, 9.545, 13.102], [5.376, 2.656, 12.469], [9.555, 4.688, 11.687], [9.973, 4.476, 6.027], [3.9, 4.818, 10.873], [3.439, 9.836, 13.561], [5.882, 6.712, 7.572], [10.506, 7.41, 14.058], [5.923, 9.087, 12.544], [7.011, 10.041, 10.353], [1.796, 0.036, 7.875], [5.55, 1.588, 6.454], [4.544, 6.226, 8.33], [2.018, 8.876, 11.606], [3.195, 3.532, 8.422], [9.367, 6.672, 9.947], [-0.06, 3.424, 12.134], [9.512, 2.177, 12.737], [10.006, 7.144, 12.547], [1.057, 1.199, 8.77], [6.973, 10.341, 8.781], [4.412, 6.795, 5.445], [4.245, 4.676, 7.947], [9.366, 8.758, 5.593], [4.045, 2.17, 8.53], [3.516, 5.468, 12.297], [7.913, 9.271, 6.173], [8.308, 4.665, 6.35], [7.144, 5.593, 5.546], [2.264, 9.379, 8.92], [4.295, 2.648, 13.7], [2.872, 6.86, 6.165], [5.365, 10.351, 8.423], [4.585, 6.1, 9.988], [7.734, 9.245, 7.822], [4.369, 9.498, 10.606], [6.051, 6.814, 5.96], [0.639, 2.828, 10.78], [7.751, 3.126, 6.324], [5.686, 10.12, 11.31], [9.086, -0.361, 13.371], [3.382, 9.489, 18.296], [1.058, 0.41, 13.197], [1.903, 3.441, 7.41], [7.591, 6.392, 11.909], [0.908, 4.65, 6.886], [1.239, 8.452, 14.069], [3.914, 10.726, 17.315], [0.64, 10.018, 6.904], [0.274, 8.526, 6.413], [4.538, 0.976, 7.572], [0.958, 1.328, 10.354], [1.712, 7.989, 5.775], [5.478, 1.124, 11.852], [8.673, 7.49, 20.353], [2.01, 5.707, 22.459], [9.737, 2.414, 20.127], [9.983, 2.212, 22.253], [5.981, 0.3, 20.644], [2.01, 9.208, 22.462], [4.794, 2.027, 20.135], [4.467, 5.893, 20.283], [2.783, 5.416, 19.382], [9.919, 5.743, 20.09], [0.545, 2.013, 18.524], [3.476, 9.206, 23.86], [6.14, 0.463, 22.758], [7.256, 2.214, 22.46], [4.728, 5.712, 22.276], [6.14, 7.461, 22.758], [6.743, 3.064, 13.219], [4.771, 0.46, 24.232], [2.594, 1.132, 17.243], [7.586, 3.963, 24.276], [9.827, 9.189, 20.052], [5.544, 4.005, 20.548], [3.063, 2.639, 19.398], [7.253, 9.213, 22.463], [4.568, 10.473, 15.914], [3.476, 2.206, 23.86], [8.733, 2.211, 23.84], [10.025, 7.462, 24.207], [7.585, 0.464, 24.275], [9.981, 5.71, 22.253], [3.475, 5.706, 23.858], [4.728, 9.212, 22.276], [0.7, 7.378, 20.54], [1.895, 0.515, 19.095], [2.328, 7.456, 24.276], [8.664, 0.558, 19.903], [2.328, 3.956, 24.276], [4.771, 7.458, 24.233], [0.896, 0.456, 22.741], [8.469, 9.105, 18.413], [2.103, 7.367, 18.669], [0.896, 3.956, 22.738], [3.556, 4.315, 16.951], [2.328, 0.456, 24.281], [7.22, 7.48, 18.877], [8.733, 5.71, 23.84], [7.129, 4.117, 18.992], [0.884, 9.19, 18.728], [10.026, 3.958, 24.208], [6.818, 6.92, 16.834], [10.024, 0.461, 24.208], [4.771, 3.96, 24.234], [5.901, 7.508, 20.62], [4.729, 2.213, 22.277], [3.396, 0.388, 20.468], [7.704, 0.776, 16.972], [4.6, 9.277, 20.138], [3.37, 7.669, 20.224], [2.011, 2.205, 22.462], [8.65, 9.944, 15.25], [0.895, 7.457, 22.738], [8.732, 9.211, 23.84], [2.108, 3.902, 18.202], [7.255, 5.712, 22.461], [0.579, 5.97, 18.236], [6.735, 2.187, 19.255], [7.586, 7.461, 24.275], [6.14, 3.962, 22.759], [9.981, 9.211, 22.253], [0.6, 3.987, 20.463], [0.55, 0.504, 20.645], [6.402, 4.205, 17.046], [2.722, 4.322, 14.468], [5.17, 9.55, 14.322], [5.262, 7.847, 14.818], [5.068, 3.723, 11.254], [3.691, 6.922, 17.329], [5.126, 5.24, 14.921], [9.285, 7.992, 15.079], [8.526, 4.065, 20.531], [9.93, 2.387, 16.727], [5.2, 5.864, 16.706], [6.016, 9.16, 18.628], [6.339, 2.574, 15.334], [6.819, 0.006, 14.673], [7.143, 0.297, 18.674], [10.971, 6.085, 14.855], [0.819, 3.646, 16.497], [5.649, 6.509, 12.794], [8.764, 3.355, 15.65], [5.766, 5.813, 18.797], [1.062, 3.729, 13.233], [9.299, 5.667, 16.354], [10.067, 0.702, 15.875], [8.902, 3.091, 18.243], [8.437, 5.754, 18.591]]}, "run_times": ["melt and quench of 2 cells with the learned potential PET-MAD, 64 runs (168 atoms): 2,310 to 6,753 s each on 4 vCPUs (AMD EPYC, Intel Xeon).", "r²SCAN relaxation, 128 runs (168 atoms): 128 to 709 s each on 16 vCPUs (AMD EPYC, Intel Xeon).", "HSE06 single point, 4 runs (168 atoms): 451 to 754 s each on 16 vCPUs (AMD EPYC)."]}